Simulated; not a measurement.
{"formula": "PaCuGe", "space_group": "P-6m2", "property": "orbital make-up of the electronic states", "method": {"name": "r²SCAN, with Löwdin's projections of the states", "program": "our DFT code", "known_error": "In our tests on 61 crystals, our DFT code and VASP agreed within 0.05 eV on a centre and 1 point on a share nine times in ten, but another choice of orbitals often changes a share by 10 to 60% of itself, and typically moves a centre by 0.1 eV, or by 0.3 for an early metal's d and 0.7 for a metal's p."}, "notes": ["Our DFT code projects the states on free atoms' orbitals, made orthogonal by Löwdin's method, and our own script averages over energy, so counts and shares are approximate.", "A shell's centre is the mean energy of the middle 80% of its filled states, over all its element's atoms, and its marks are the means around their 10% and 90% points. Its count includes its share of the bonds, so a formally empty shell has one too.", "Energies are from the Fermi level, and states are counted down to −12 eV, or −17 for Pa 6d, Ge 4s and Ge 4p. A shell may have gaps between its marks, so its centre is a mean and needn't be a level. Weight in a distant band can pull a mark far out, and the centre too.", "In reality the 5f states of Pa are much changed by spin–orbit coupling and by correlation, which are left out, so their figures are only a rough guide.", "Densities of states are of both spins, and are converged to about 5%, except beside narrow peaks and in dips. Those at the Fermi level are averaged over about 0.1 eV, so beside a steep edge they take in its tail.", "The rest of the states lies in shells that aren't named, such as most elements' outer s, or in no orbital, as between the atoms. Most metals' empty p shells aren't projected on, so their neighbours' counts and shares take in part of that weight.", "The d shell of Pa is wide enough to take in part of the neighbours' states, so its weight in the filled states and at the Fermi level can be too high.", "The remaining notes are on the crystal's structure and ground state.", "Few compounds of Pa have been made, so a missing competing phase is likelier than usual.", "DFT can miss strong correlation in the 5f bands of protactinium, so the real states at the Fermi level may be quite different."], "caution": "The crystal's structure or ground state is in some doubt; see the notes after the results.", "values": {"filled_shells": {"Pa 6d": {"electrons_per_atom": 3.3, "centre_eV": -2.55, "lower_mark_eV": -7.7, "upper_mark_eV": -0.3}, "Pa 5f": {"electrons_per_atom": 1.5, "centre_eV": -1.2, "lower_mark_eV": -3.9, "upper_mark_eV": -0.2}, "Cu 3d": {"electrons_per_atom": 9.6, "centre_eV": -3.9, "lower_mark_eV": -4.7, "upper_mark_eV": -2.9}, "Ge 4s": {"electrons_per_atom": 1.2, "centre_eV": -9.12, "lower_mark_eV": -9.9, "upper_mark_eV": -5.0}, "Ge 4p": {"electrons_per_atom": 2.9, "centre_eV": -2.99, "lower_mark_eV": -5.4, "upper_mark_eV": -1.1}}, "states_at_the_fermi_level_per_eV_per_atom": 0.37, "mean_states_per_eV_per_atom_in_ranges_from_the_fermi_level": {"−1.5 to 0 eV": 0.77, "−0.3 to 0 eV": 0.7, "0 to 0.3 eV": 1.63, "0 to 1.5 eV": 2.94}, "shares_at_the_fermi_level_percent": {"Pa 5f": 65, "Pa 6d": 24, "Cu 3d": 6, "Ge 4p": 2, "Ge 4s": 1, "the rest": 3}, "states_at_the_fermi_level_per_eV_per_atom_of_its_element": {"Pa 6d": 0.27, "Pa 5f": 0.73, "Cu 3d": 0.062, "Ge 4s": 0.006, "Ge 4p": 0.019}}, "structure": {"cell": {"a": 4.082, "c": 3.936}, "sites": [["Pa", "1a", 0, 0, 0], ["Cu", "1d", "1/3", "2/3", 0.5], ["Ge", "1f", "2/3", "1/3", 0.5]], "relaxed_in": "r²SCAN", "starting_structure": "a calculated one, made by putting other elements into a structure from the Materials Project or the Crystallography Open Database and relaxing it with the learned potential PET-OMat"}, "ground_state": {"method": "r²SCAN", "program": "our DFT code", "energy_above_hull_meV_per_atom": 7, "magnetic_order": "none"}, "notes_on_the_results": {"notes": ["Within 1.5 eV of the Fermi level the density of states, per eV and atom and averaged over about 0.1 eV, is highest (6.49) at +0.75 eV. It stays above half of that from +0.43 to +0.97 eV. Within 1.5 eV of the Fermi level it is lowest (0.31) at −0.05 eV.", "The remaining notes are on the crystal's structure and ground state.", "The crystal lies 7 meV per atom above another structure of this formula, one from OQMD in space group P6_3/mmc."]}, "run_times": {"this_property": ["Our DFT code, r²SCAN single point with density of states (3 atoms, 900 k-points, 6,137-point k-mesh for the density of states): 38 s on 4 vCPUs (Intel Xeon)."]}}